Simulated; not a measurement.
{"formula": "K2Ca2AsP", "space_group": "P4mm", "property": "orbital make-up of the electronic states", "method": {"name": "r²SCAN+rVV10, with Löwdin's projections of the states", "program": "our DFT code", "known_error": "In our tests on 61 crystals, our DFT code and VASP agreed within 0.05 eV on a centre and 1 point on a share nine times in ten, but another choice of orbitals often changes a share by 10 to 60% of itself, and typically moves a centre by 0.1 eV, or by 0.3 for an early metal's d and 0.7 for a metal's p."}, "notes": ["Our DFT code projects the states on free atoms' orbitals, made orthogonal by Löwdin's method, and our own script averages over energy, so counts and shares are approximate.", "A shell's centre is the mean energy of the middle 80% of its filled states, over all its element's atoms, and its marks are the means around their 10% and 90% points. Its count includes its share of the bonds, so a formally empty shell has one too.", "Energies are from the valence-band top, and states are counted down to −17 eV. A shell may have gaps between its marks, so its centre is a mean and needn't be a level. Weight in a distant band can pull a mark far out, and the centre too.", "The shares of the highest filled and the lowest empty state are means over any states that are degenerate with them. Those within 0.3 eV can differ, since a flatter band nearby can outweigh that state.", "The empty d shell of Ca is projected on for the shares, and not for the counts.", "The d shell of Ca is wide enough to take in part of the neighbours' states, so its weight in the filled states can be too high.", "The remaining notes are on the crystal's structure and ground state.", "The gap in r²SCAN+rVV10 is typically 20 to 30% too narrow, by our tests."], "caution": "Some of these results are doubtful; see the notes after them.", "values": {"filled_shells": {"K 3p": {"electrons_per_atom": 6.0, "centre_eV": -14.21, "lower_mark_eV": -14.3, "upper_mark_eV": -14.1}, "As 4s": {"electrons_per_atom": 1.8, "centre_eV": -8.63, "lower_mark_eV": -8.8, "upper_mark_eV": -8.4}, "As 4p": {"electrons_per_atom": 4.9, "centre_eV": -0.47, "lower_mark_eV": -1.3, "upper_mark_eV": -0.1}, "P 3p": {"electrons_per_atom": 4.9, "centre_eV": -0.54, "lower_mark_eV": -1.4, "upper_mark_eV": -0.1}}, "shares_within_0.3_eV_of_the_valence_band_top_percent": {"As 4p": 46, "P 3p": 35, "Ca 3d": 15, "the rest": 4}, "shares_within_0.3_eV_of_the_conduction_band_bottom_percent": {"As 4s": 13, "Ca 3d": 7, "P 3p": 2, "As 4p": 2, "the rest": 76}, "shares_of_the_highest_filled_state_percent": {"As 4p": 94, "the rest": 5}, "shares_of_the_lowest_empty_state_percent": {"As 4s": 15, "P 3p": 1, "the rest": 83}}, "structure": {"cell": {"a": 5.028, "c": 7.541}, "sites": [["K", "1a", 0, 0, 0], ["K", "1b", 0.5, 0.5, 0.2468], ["Ca", "2c", 0.5, 0, 0.6295], ["As", "1a", 0, 0, 0.4303], ["P", "1b", 0.5, 0.5, 0.8143]], "relaxed_in": "r²SCAN+rVV10", "starting_structure": "a calculated one from the Open Quantum Materials Database"}, "ground_state": {"method": "r²SCAN+rVV10", "program": "our DFT code", "energy_above_hull_meV_per_atom": 1, "magnetic_order": "none"}, "notes_on_the_results": {"notes": ["The highest energy at which K 3p holds most of the states is −14.10 eV, and the next band begins 5.25 eV above that.", "The rest of the states lies in shells that aren't named, such as most elements' outer s, or in no orbital, as between the atoms. At the conduction-band bottom it is so large that the named shells are a poor description. Most metals' empty p shells aren't projected on, so their neighbours' counts and shares take in part of that weight."]}, "run_times": {"this_property": ["Our DFT code, r²SCAN+rVV10 single point with density of states, 2 runs (6 atoms, 100 k-points, 968-point k-mesh for the density of states): 21 to 31 s each on 16 vCPUs (Intel Xeon).", "Of these, the runs added for the analysis of the shells (methods run: r²SCAN+rVV10) used 8.3 vCPU-minutes.", "Of these, the runs added for the analysis of the band edges (methods run: r²SCAN+rVV10) used 5.6 vCPU-minutes.", "A calculation may also rest on runs that weren't added for it."]}}